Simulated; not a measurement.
{"subject": "Diffusion of Be along the coincidence interface of Cu(111) with Ta-terminated WC-type TaN(0001)", "series": ["Solutes and the host's own atoms diffusing along the coincidence interface of Cu(111) with Ta-terminated WC-type TaN(0001), in which the moving element changes", "Diffusion of Be along interfaces of Cu (fcc), in which the liner or cap changes"], "method": "Plane-wave PAW r²SCAN, at a cutoff of 510 eV, with no spin–orbit coupling, zero-point energy, tunnelling or entropy. The periodic cell has 147 sites and one defect, 8.8 Å from its images. Its size is fixed, as are the atoms at its second interface, 14.7 Å away through the Cu and 11.0 Å on the other side. The perfect crystal's cell has 108 sites, and meshes that are about as dense. A learned potential proposed the defect's forms and the hops between them, some of several atoms at once, from 4.5 Å into the Cu, where heights are negative, to 1.0 Å beyond the interface. The guest wasn't tried on the sites of the TaN or inside that, where it may lie lower. An optimiser of ours then relaxed on r²SCAN's forces the forms that might be lowest, and the forms and saddles of the lowest routes, aiming at 0.03 eV/Å, on 6 k-points and with a Gaussian smearing of 0.25 eV. Those runs had no spin. It passed by those of the host's hops that the potential, corrected by the case's DFT results, put about 0.3 eV or more under their route's top. Hops in which atoms pass from site to site in a ring round the cell were left out. Each relaxed hop was traced from end to end, in steps that move no atom by more than about 1 Å, so a short one may have no points but its ends and its top. No frequencies were calculated. Each energy is a single point on 33 k-points, with a search for lower electronic states, extrapolated from a smearing of 0.15 eV. There the program solves a few k-points and interpolates to the rest, and the search's trials take a coarser mesh. The other methods are such single points on r²SCAN's deciding structures, on 33 k-points, scaled to their own volume of Cu: PBEsol (480 eV, lengths × 0.9964) and RPBE (480 eV, lengths × 1.0269). Lengths, charges and moments are r²SCAN's. A route is a chain of hops that carries Be on without end, at least partly along the named direction, and its migration barrier is its highest point over that defect's lowest form. A guest and its vacancy or extra atom travel together, within about half the cell's width, so routes on which they part are left out. Each activation energy counts from the lowest state in its own cell, so where the interface binds the mover it can have a higher one than the crystal and still carry more. An activation energy adds the cost of forming that defect from the lowest state of Be in the same cell, with the host's atoms taken from or given to the perfect crystal.", "known_errors": "In random cases without a gap, a second search, twice as hard and on another potential, changed the easiest direction's value by 0.03 eV on average (2% of the mean value), and by over 0.1 eV in 4 of 32, and the other direction's by 0.02 eV on average (1% of the mean value), and by over 0.1 eV in 3 of 32. In tests, mostly of metals' grain boundaries, a new search in a cell of about twice the area changed the easiest direction's value by 0.15 eV on average (8% of the mean value), and by over 0.1 eV in 7 of 12, and the other direction's by 0.13 eV on average (6% of the mean value), and by over 0.1 eV in 3 of 11. One ordered boundary or interface at 0 K isn't a real one, which is more disordered and has many routes.", "lab_check": "This sort missed its lab check, of activation energies along wires' interfaces. Differences between liners or caps were off by 0.39 eV, or 128% of their measured size. Real liners and caps are often amorphous, and ours are crystals.", "clean_interface": {"method": "r²SCAN", "surface_cells_of_wire_and_partner": [4, 3], "angle_between_their_shortest_lattice_vectors_deg": 30.0, "wire_strain_percent": 0, "partner_principal_strains_percent": [-0.6, -0.6], "wire_thickness_A": 14.7, "partner_thickness_A": 11.0, "wire_atoms_in_a_full_layer": 12, "wire_atoms_added_at_the_interface": 0, "wires_outer_layers": [{"atoms": 12, "spacing_from_the_partners_first_layer_A": 2.31}], "pairs_across_the_interface": {"Cu-N": {"shortest_A": 3.84}, "Cu-Ta": {"shortest_A": 2.54, "within_3.62_A": {"pairs_per_nm2": 54.2, "mean_A": 2.9}}}, "work_of_separation_J_m2": 3.86, "work_of_parting_one_layer_within_the_wire_J_m2": 3.1, "found_by": "learned potentials' searches over translations and the number of the wire's atoms, with the lowest forms relaxed in r²SCAN. The orientation and termination were chosen, and the interface was kept sharp."}, "doubts": ["Some of these results are doubtful; see the notes after them."], "in_the_perfect_crystal": [{"defect": "Be on a site", "searched": {"PET-MAD": {"starts": 5, "forms": 1}, "r²SCAN": {"forms": 1}}, "forms": [{"form": "A", "Be": {"neighbours_A": {"Cu": [2.49, 2.49, 2.49, 2.49, 2.49, 2.49, 2.49, 2.49, 2.5, 2.5, 2.5, 2.5]}, "next_atom_beyond_those_A": 3.58, "Voronoi_volume_A3": 11.0, "from_the_nearest_Cu_site_A": 0.0, "Bader_charge_e": 1.26}, "over_the_lowest_form_eV": {"r²SCAN": 0.0}}], "lowest_form_over_the_lowest_state_of_Be_here_eV": {"r²SCAN": 0.0, "PBEsol": 0.0, "RPBE": 0.0}}, {"defect": "Be in place of Cu, with one Cu vacancy", "searched": {"PET-MAD": {"starts": 20, "forms": 4, "paths": 6}, "r²SCAN": {"forms": 4, "paths": 2}}, "forms": [{"form": "A", "Be": {"neighbours_A": {"Cu": [2.48, 2.48, 2.48, 2.48, 2.48, 2.48, 2.49, 2.49, 2.51, 2.51, 2.51, 2.51]}, "next_atom_beyond_those_A": 3.57, "Voronoi_volume_A3": 10.9, "from_the_nearest_Cu_site_A": 0.02, "Bader_charge_e": 1.27}, "emptiest_Cu_site_before_it_was_emptied": {"neighbours_A": {"Cu": [2.53, 2.53, 2.53, 2.53, 2.53, 2.53, 2.53, 2.53, 2.53, 2.53, 2.53, 2.53]}, "next_atom_beyond_those_A": 3.58, "Voronoi_volume_A3": 11.4}, "nearest_atom_to_that_site_now_A": 2.49, "Be_to_that_A": 3.55, "over_the_lowest_form_eV": {"r²SCAN": 0.0}}, {"form": "B", "Be": {"neighbours_A": {"Cu": [2.49, 2.49, 2.49, 2.49, 2.49, 2.49, 2.5, 2.5, 2.5, 2.5, 2.5, 2.52]}, "next_atom_beyond_those_A": 3.57, "Voronoi_volume_A3": 11.0, "from_the_nearest_Cu_site_A": 0.01, "Bader_charge_e": 1.26}, "emptiest_Cu_site_before_it_was_emptied": {"neighbours_A": {"Cu": [2.53, 2.53, 2.53, 2.53, 2.53, 2.53, 2.53, 2.53, 2.53, 2.53, 2.53, 2.53]}, "next_atom_beyond_those_A": 3.58, "Voronoi_volume_A3": 11.4}, "nearest_atom_to_that_site_now_A": 2.49, "Be_to_that_A": 5.06, "over_the_lowest_form_eV": {"r²SCAN": 0.02}}, {"form": "C", "Be": {"neighbours_A": {"Cu": [2.45, 2.46, 2.46, 2.46, 2.46, 2.48, 2.48, 2.49, 2.49, 2.49, 2.49]}, "next_atom_beyond_those_A": 3.54, "Voronoi_volume_A3": 11.4, "from_the_nearest_Cu_site_A": 0.06}, "emptiest_Cu_site_before_it_was_emptied": {"neighbours_A": {"Cu": [2.53, 2.53, 2.53, 2.53, 2.53, 2.53, 2.53, 2.53, 2.53, 2.53, 2.53, 2.53]}, "next_atom_beyond_those_A": 3.58, "Voronoi_volume_A3": 11.4}, "nearest_atom_to_that_site_now_A": 2.45, "Be_to_that_A": 2.59, "over_the_lowest_form_eV": {"r²SCAN": 0.04}}], "lowest_form_over_the_lowest_state_of_Be_here_eV": {"r²SCAN": 1.15, "PBEsol": 1.24, "RPBE": 0.99}, "main_hops": [{"hop": 1, "between_forms": ["C", "C"], "atoms_that_move_A": [["Be", 2.64]], "Be_at_the_top": {"neighbours_A": {"Cu": [2.23, 2.23, 2.23, 2.23, 2.72, 2.72, 2.72, 2.72]}, "next_atom_beyond_those_A": 3.32, "Voronoi_volume_A3": 13.6, "Bader_charge_e": 1.48}, "top_over_its_two_ends_eV": {"r²SCAN": [0.61, 0.61]}, "top_over_the_lowest_form_eV": {"r²SCAN": 0.65}}, {"hop": 2, "between_forms": ["C", "C"], "atoms_that_move_A": [["Cu", 2.38]], "Cu_at_the_top": {"neighbours_A": {"Be": [2.24], "Cu": [2.31, 2.35, 2.42, 2.6, 2.61, 2.83, 2.83]}, "next_atom_beyond_those_A": 3.14, "Voronoi_volume_A3": 14.2, "Bader_charge_e": -0.2}, "top_over_its_two_ends_eV": {"r²SCAN": [0.61, 0.61]}, "top_over_the_lowest_form_eV": {"r²SCAN": 0.65}}], "lowest_route_in_any_direction": {"hops_in_a_repeat": 4, "repeat_A": 2.53, "highest_hop": 2, "migration_barrier_eV": {"r²SCAN": 0.65, "PBEsol": 0.65, "RPBE": 0.58}}}, {"defect": "Be as an interstitial, or on a site beside an interstitial Cu atom", "searched": {"PET-MAD": {"starts": 46, "forms": 3, "paths": 26}, "r²SCAN": {"forms": 2, "paths": 1}}, "forms": [{"form": "A", "Be": {"neighbours_A": {"Cu": [2.01, 2.01, 2.02, 2.02, 2.02, 2.03]}, "next_atom_beyond_those_A": 3.02, "Voronoi_volume_A3": 8.2, "from_the_nearest_Cu_site_A": 1.73, "Bader_charge_e": 1.42}, "over_the_lowest_form_eV": {"r²SCAN": 0.0}}, {"form": "B", "Be": {"neighbours_A": {"Cu": [1.99, 1.99, 2.0, 2.05, 2.06, 2.07]}, "next_atom_beyond_those_A": 2.79, "Voronoi_volume_A3": 8.2, "from_the_nearest_Cu_site_A": 1.64, "Bader_charge_e": 1.43}, "over_the_lowest_form_eV": {"r²SCAN": 0.0}}], "lowest_form_over_the_lowest_state_of_Be_here_eV": {"r²SCAN": 2.03, "PBEsol": 2.07, "RPBE": 1.68}, "main_hops": [{"hop": 1, "between_forms": ["B", "B"], "atoms_that_move_A": [["Be", 2.3]], "Be_at_the_top": {"neighbours_A": {"Cu": [1.89, 1.89, 2.2, 2.2, 2.2, 2.21]}, "next_atom_beyond_those_A": 2.77, "Voronoi_volume_A3": 8.7, "Bader_charge_e": 1.43}, "top_over_its_two_ends_eV": {"r²SCAN": [0.57, 0.57]}, "top_over_the_lowest_form_eV": {"r²SCAN": 0.57}}], "lowest_route_in_any_direction": {"hops_in_a_repeat": 1, "repeat_A": 2.53, "highest_hop": 1, "migration_barrier_eV": {"r²SCAN": 0.57, "PBEsol": 0.58, "RPBE": 0.51}}}], "at_the_interface": [{"defect": "Be on a site", "searched": {"PET-MAD": {"starts": 20, "forms": 4}, "r²SCAN": {"forms": 2}}, "forms": [{"form": "A", "Be": {"height_A": -1.07, "neighbours_A": {"Cu": [2.23, 2.24, 2.24, 2.56, 2.56, 2.57, 2.7, 2.71, 2.72], "Ta": [2.77, 2.77, 2.77]}, "next_atom_beyond_those_A": 3.62, "Voronoi_volume_A3": 11.5, "from_the_nearest_Cu_site_A": 0.06}, "over_the_lowest_form_eV": {"r²SCAN": 0.0}}], "lowest_form_over_the_lowest_state_of_Be_here_eV": {"r²SCAN": 0.0, "PBEsol": 0.0, "RPBE": 0.0}}, {"defect": "Be in place of Cu, with one Cu vacancy", "searched": {"PET-MAD": {"starts": 96, "forms": 82, "paths": 393}, "r²SCAN": {"forms": 9, "paths": 7, "further_tops_looked_at": 20}}, "forms": [{"form": "A", "Be": {"height_A": -1.03, "neighbours_A": {"Cu": [2.16, 2.16, 2.16, 2.53, 2.53, 2.54, 2.75, 2.76, 2.76], "Ta": [2.75, 2.75, 2.75]}, "next_atom_beyond_those_A": 3.62, "Voronoi_volume_A3": 11.0, "from_the_nearest_Cu_site_A": 0.09}, "emptiest_Cu_site_before_it_was_emptied": {"height_A": -1.12, "neighbours_A": {"Cu": [2.36, 2.36, 2.36, 2.57, 2.57, 2.57, 2.7, 2.7, 2.7], "Ta": [2.82, 2.82, 2.82]}, "next_atom_beyond_those_A": 3.6, "Voronoi_volume_A3": 12.3}, "nearest_atom_to_that_site_now_A": 1.58, "Be_to_that_A": 5.05, "host_atoms_well_off_their_sites": 3, "over_the_lowest_form_eV": {"r²SCAN": 0.0}}, {"form": "B", "Be": {"height_A": -1.05, "neighbours_A": {"Cu": [2.2, 2.2, 2.2, 2.57, 2.57, 2.57, 2.75, 2.75, 2.75], "Ta": [2.76, 2.76, 2.76]}, "next_atom_beyond_those_A": 3.63, "Voronoi_volume_A3": 11.4, "from_the_nearest_Cu_site_A": 0.07}, "emptiest_Cu_site_before_it_was_emptied": {"height_A": -1.12, "neighbours_A": {"Cu": [2.36, 2.36, 2.36, 2.57, 2.57, 2.57, 2.7, 2.7, 2.7], "Ta": [2.82, 2.82, 2.82]}, "next_atom_beyond_those_A": 3.6, "Voronoi_volume_A3": 12.3}, "nearest_atom_to_that_site_now_A": 1.6, "Be_to_that_A": 5.06, "host_atoms_well_off_their_sites": 3, "over_the_lowest_form_eV": {"r²SCAN": 0.01}}, {"form": "C", "Be": {"height_A": -1.05, "neighbours_A": {"Cu": [2.23, 2.24, 2.24, 2.42, 2.42, 2.42], "Ta": [2.71, 2.71, 2.71]}, "next_atom_beyond_those_A": 3.53, "Voronoi_volume_A3": 11.8, "from_the_nearest_Cu_site_A": 0.08, "Bader_charge_e": 1.11}, "emptiest_Cu_site_before_it_was_emptied": {"height_A": -1.12, "neighbours_A": {"Cu": [2.36, 2.36, 2.36, 2.57, 2.57, 2.57, 2.7, 2.7, 2.7], "Ta": [2.82, 2.82, 2.82]}, "next_atom_beyond_those_A": 3.6, "Voronoi_volume_A3": 12.3}, "nearest_atom_to_that_site_now_A": 1.55, "Be_to_that_A": 5.06, "host_atoms_well_off_their_sites": 3, "over_the_lowest_form_eV": {"r²SCAN": 0.04}}, {"form": "D", "Be": {"height_A": -1.01, "neighbours_A": {"Cu": [2.17, 2.24, 2.26, 2.4, 2.41, 2.47], "Ta": [2.67, 2.68]}, "next_atom_beyond_those_A": 2.85, "Voronoi_volume_A3": 11.4, "from_the_nearest_Cu_site_A": 0.59}, "emptiest_Cu_site_before_it_was_emptied": {"height_A": -1.16, "neighbours_A": {"Cu": [2.36, 2.48, 2.54, 2.54, 2.54, 2.55, 2.55, 2.61, 2.7], "Ta": [2.54]}, "next_atom_beyond_those_A": 3.12, "Voronoi_volume_A3": 12.6}, "nearest_atom_to_that_site_now_A": 1.77, "Be_to_that_A": 3.75, "host_atoms_well_off_their_sites": 2, "over_the_lowest_form_eV": {"r²SCAN": 0.53}}], "main_hops": [{"hop": 1, "between_forms": ["one that isn't listed", "D"], "atoms_that_move_A": [["Cu", 1.63]], "Cu_at_the_top": {"height_A": -1.07, "neighbours_A": {"Cu": [2.34, 2.35, 2.35, 2.48, 2.73, 2.84], "Ta": [2.63, 2.73]}, "next_atom_beyond_those_A": 3.0, "Voronoi_volume_A3": 14.0}, "top_over_the_lowest_form_eV": {"r²SCAN": 0.63}}, {"hop": 2, "between_forms": ["one that isn't listed", "one that isn't listed"], "atoms_that_move_A": [["Be", 3.51], ["Cu", 0.82]], "Be_at_the_top": {"height_A": -1.21, "neighbours_A": {"Cu": [2.23, 2.24, 2.33, 2.39, 2.39, 2.59], "Ta": [2.62]}, "next_atom_beyond_those_A": 2.89, "Voronoi_volume_A3": 12.2, "Bader_charge_e": 1.18}, "top_over_the_lowest_form_eV": {"r²SCAN": 0.66}}, {"hop": 3, "between_forms": ["D", "B"], "atoms_that_move_A": [["Be", 1.83], ["Cu", 1.61], ["Cu", 1.58], ["Cu", 0.91], ["Cu", 0.83]], "Be_at_the_top": {"height_A": -1.01, "neighbours_A": {"Cu": [2.23, 2.27, 2.29, 2.32, 2.58, 2.75, 2.81, 2.88], "Ta": [2.67, 2.68, 2.86]}, "next_atom_beyond_those_A": 3.3, "Voronoi_volume_A3": 12.1}, "top_over_its_two_ends_eV": {"r²SCAN": [0.17, 0.7]}, "top_over_the_lowest_form_eV": {"r²SCAN": 0.71}}], "lowest_route_along_[-101]": {"hops_in_a_repeat": 8, "repeat_A": {"[-101]": 5.06, "[1-21]": 0.0}, "highest_hop": 3, "migration_barrier_eV": {"r²SCAN": 0.71, "PBEsol": 0.73, "RPBE": 0.65}}, "lowest_route_along_[1-21]": {"hops_in_a_repeat": 8, "repeat_A": {"[-101]": 2.53, "[1-21]": 4.38}, "highest_hop": 3, "migration_barrier_eV": {"r²SCAN": 0.71, "PBEsol": 0.73, "RPBE": 0.65}}}, {"defect": "Be as an interstitial, or on a site beside an interstitial Cu atom", "searched": {"PET-MAD": {"starts": 117, "forms": 35, "paths": 314}, "r²SCAN": {"forms": 2, "paths": 1, "further_tops_looked_at": 10}}, "forms": [{"form": "A", "Be": {"height_A": -1.03, "neighbours_A": {"Cu": [2.14, 2.14, 2.14, 2.58, 2.58, 2.59, 2.65, 2.65, 2.66], "Ta": [2.76, 2.76, 2.76]}, "next_atom_beyond_those_A": 3.73, "Voronoi_volume_A3": 10.9, "from_the_nearest_Cu_site_A": 1.48, "Bader_charge_e": 1.31}, "over_the_lowest_form_eV": {"r²SCAN": 0.0}}, {"form": "B", "Be": {"height_A": -0.75, "neighbours_A": {"Cu": [2.16, 2.16, 2.16, 2.25, 2.6, 2.63, 2.66], "Ta": [2.58, 2.58, 2.59]}, "next_atom_beyond_those_A": 3.55, "Voronoi_volume_A3": 10.5, "from_the_nearest_Cu_site_A": 1.51}, "over_the_lowest_form_eV": {"r²SCAN": 0.03}}], "main_hops": [{"hop": 1, "between_forms": ["A", "B"], "atoms_that_move_A": [["Be", 2.93], ["Cu", 1.29], ["Cu", 0.97], ["Cu", 0.96], ["Cu", 0.93], ["Cu", 0.8]], "Be_at_the_top": {"height_A": -1.69, "neighbours_A": {"Cu": [2.03, 2.04, 2.05, 2.13, 2.18, 2.29, 2.45]}, "next_atom_beyond_those_A": 2.85, "Voronoi_volume_A3": 9.2, "Bader_charge_e": 1.46}, "top_over_its_two_ends_eV": {"r²SCAN": [1.21, 1.18]}, "top_over_the_lowest_form_eV": {"r²SCAN": 1.21}}], "lowest_route_along_[-101]": {"hops_in_a_repeat": 2, "repeat_A": {"[-101]": 2.53, "[1-21]": 4.38}, "highest_hop": 1, "migration_barrier_eV": {"r²SCAN": 1.21, "PBEsol": 1.16, "RPBE": 1.02}}, "lowest_route_along_[1-21]": {"hops_in_a_repeat": 2, "repeat_A": {"[-101]": 2.53, "[1-21]": 4.38}, "highest_hop": 1, "migration_barrier_eV": {"r²SCAN": 1.21, "PBEsol": 1.16, "RPBE": 1.02}}}], "result": {"in the perfect crystal": {"carried_in_r²SCAN_by": "Be in place of Cu, with one Cu vacancy", "activation_energy_eV": {"r²SCAN": 1.79, "PBEsol": 1.89, "RPBE": 1.58}}, "along [-101]": {"carried_in_r²SCAN_by": "Be in place of Cu, with one Cu vacancy", "activation_energy_eV": {"r²SCAN": 1.3, "PBEsol": 1.39, "RPBE": 1.09}}, "along [1-21]": {"carried_in_r²SCAN_by": "Be in place of Cu, with one Cu vacancy", "activation_energy_eV": {"r²SCAN": 1.3, "PBEsol": 1.39, "RPBE": 1.09}}, "segregation_energy_eV_negative_if_bound": {"r²SCAN": -0.39, "PBEsol": -0.32, "RPBE": -0.35}, "easiest_top_over_the_lowest_state_in_the_perfect_crystal_eV": {"r²SCAN": 0.9, "PBEsol": 1.07, "RPBE": 0.74}, "easiest_direction_less_the_perfect_crystal_eV": {"r²SCAN": -0.5, "PBEsol": -0.5, "RPBE": -0.49}, "agreement": "The methods agree on the sign. In r²SCAN, PBEsol and RPBE the activation energy is lower along the interface. They span 0.01 eV, or 2% of the largest.", "with_the_segregation_energy_counted": {"about": "That difference plus the segregation energy is the change in the activation energy of the flux of Be, while it's dilute and in equilibrium with the perfect crystal. A strongly bound one soon fills its sites, and then gains less.", "easiest_direction_less_the_perfect_crystal_eV": {"r²SCAN": -0.89, "PBEsol": -0.82, "RPBE": -0.84}, "agreement": "The methods agree on the sign. In r²SCAN, PBEsol and RPBE that flux has a lower activation energy along the interface. They span 0.07 eV, or 8% of the largest."}, "log10_rates": {"about": "The common logarithm of (kT/h) exp(−E/kT), per second, with that activation energy as E. The prefactor is assumed, and entropies and correlation are left out, so it may be off by a few powers of ten.", "at_100_C": {"easiest direction": {"r²SCAN": -4.7, "PBEsol": -5.9, "RPBE": -1.8, "spread": 4.1}, "perfect crystal": {"r²SCAN": -11.3, "PBEsol": -12.6, "RPBE": -8.4, "spread": 4.2}}, "at_400_C": {"easiest direction": {"r²SCAN": 3.4, "PBEsol": 2.7, "RPBE": 5.0, "spread": 2.3}, "perfect crystal": {"r²SCAN": -0.3, "PBEsol": -1.0, "RPBE": 1.3, "spread": 2.3}}}}, "structures": {"of": "Be in place of Cu, with one Cu vacancy, at the interface, relaxed in r²SCAN", "cell_A": [[7.5849, 4.3791, 0.0], [-7.5849, 4.3791, 0.0], [0.0, 0.0, 25.7241]], "interface_at_z_A": 12.86, "symbols": "N N N Ta Ta Ta N N N Ta Ta Ta N N N Ta Ta Ta Cu Cu Cu Cu Cu Cu Cu Cu Cu Cu Cu Cu Ta Ta Ta N N N Ta Ta Ta N N N Ta Ta Ta Ta Ta Ta N N N Ta Ta Ta N N N Ta Ta Ta Ta Ta Ta N N N Ta Ta Ta N N N Ta Ta Ta Cu Cu Cu Cu Cu Cu Cu Cu Cu Cu Cu Cu Cu Cu Cu Cu Cu Cu Cu Cu Cu Cu Cu Cu Cu Cu Cu Cu Cu Cu Cu Cu Cu Cu Cu Cu Cu Cu Cu Cu Cu Cu Cu Cu Cu Cu Cu Cu Cu Cu Cu Cu Cu Cu Cu Cu Cu Cu Cu Cu Cu Cu Cu Cu Cu Cu Cu Cu Cu Cu Be", "lowest_form_A": [[2.48, 4.38, 21.23], [2.49, 1.46, 21.23], [-0.05, 2.93, 21.23], [1.62, 0.02, 22.7], [4.19, 1.46, 22.7], [1.63, 2.9, 22.7], [-0.05, 8.76, 21.23], [-0.04, 5.84, 21.23], [-2.58, 7.31, 21.23], [-0.9, 4.4, 22.7], [1.66, 5.84, 22.7], [-0.9, 7.28, 22.7], [5.01, 8.76, 21.23], [5.01, 5.84, 21.23], [2.48, 7.31, 21.23], [4.15, 4.4, 22.7], [6.72, 5.84, 22.7], [4.15, 7.28, 22.7], [0.8, 1.46, 24.98], [-0.38, 3.5, 25.01], [2.15, 3.8, 25.01], [3.15, 1.46, 25.01], [-1.73, 5.84, 24.98], [-2.91, 7.88, 25.01], [-0.38, 8.18, 25.01], [0.62, 5.84, 25.01], [3.32, 5.84, 24.98], [2.14, 7.88, 25.01], [4.68, 8.18, 25.01], [5.68, 5.84, 25.01], [1.62, 0.02, 14.02], [4.18, 1.47, 14.04], [1.64, 2.9, 14.02], [2.49, 4.38, 15.44], [2.48, 1.46, 15.49], [-0.05, 2.93, 15.49], [1.64, -0.0, 16.9], [4.16, 1.46, 16.91], [1.64, 2.92, 16.9], [5.01, -0.0, 18.35], [2.48, 1.46, 18.36], [-0.05, 2.92, 18.36], [1.64, 0.0, 19.8], [4.17, 1.46, 19.8], [1.64, 2.92, 19.8], [-0.9, 4.39, 14.04], [1.64, 5.82, 13.94], [-0.89, 7.28, 14.04], [-0.05, 8.76, 15.49], [-0.04, 5.84, 15.48], [-2.57, 7.31, 15.48], [-0.89, 4.38, 16.91], [1.64, 5.84, 16.89], [-0.89, 7.3, 16.91], [2.48, 4.38, 18.34], [-0.04, 5.84, 18.35], [-2.58, 7.3, 18.35], [-0.89, 4.38, 19.8], [1.64, 5.84, 19.8], [-0.89, 7.3, 19.8], [4.18, 4.39, 13.94], [6.72, 5.85, 14.02], [4.15, 7.31, 13.94], [5.0, 8.76, 15.48], [5.0, 5.85, 15.45], [2.47, 7.29, 15.44], [4.17, 4.38, 16.89], [6.69, 5.84, 16.9], [4.16, 7.3, 16.89], [7.54, 4.38, 18.36], [5.01, 5.84, 18.34], [2.48, 7.3, 18.34], [4.17, 4.38, 19.8], [6.69, 5.84, 19.8], [4.17, 7.3, 19.8], [2.04, 0.7, 1.38], [0.83, 2.92, 1.38], [3.32, 2.92, 1.37], [4.58, 0.77, 1.38], [3.32, 0.0, 3.45], [2.06, 2.18, 3.46], [-0.46, 2.2, 3.46], [0.78, 0.01, 3.46], [0.8, 1.47, 5.56], [-0.46, 3.66, 5.54], [2.05, 3.65, 5.53], [3.32, 1.46, 5.54], [2.07, 0.74, 7.65], [0.8, 2.93, 7.65], [3.31, 2.91, 7.6], [4.6, 0.71, 7.62], [3.35, -0.05, 9.76], [2.02, 2.22, 9.74], [-0.46, 2.16, 9.74], [0.83, 0.03, 9.74], [2.51, 3.63, 11.75], [2.93, 1.18, 11.82], [-0.02, 3.46, 11.82], [-0.49, 5.08, 1.38], [-1.7, 7.3, 1.38], [0.79, 7.3, 1.37], [2.04, 5.15, 1.38], [0.8, 4.39, 3.45], [-0.47, 6.57, 3.46], [-3.0, 6.58, 3.46], [-1.74, 4.38, 3.46], [-1.73, 5.84, 5.54], [-3.0, 8.03, 5.52], [-0.48, 8.04, 5.54], [0.8, 5.85, 5.52], [-0.45, 5.14, 7.62], [-1.76, 7.31, 7.62], [0.79, 7.33, 7.6], [2.06, 5.11, 7.57], [0.84, 4.44, 9.76], [-0.51, 6.67, 9.67], [-3.05, 6.5, 9.67], [-1.63, 4.38, 9.67], [-0.52, 8.51, 11.82], [-0.16, 5.9, 11.89], [-2.57, 7.18, 11.89], [4.56, 5.08, 1.38], [3.36, 7.3, 1.38], [5.85, 7.3, 1.37], [7.1, 5.15, 1.38], [5.85, 4.38, 3.45], [4.6, 6.57, 3.45], [2.06, 6.58, 3.45], [3.31, 4.38, 3.45], [3.32, 5.84, 5.51], [2.06, 8.04, 5.53], [4.6, 8.03, 5.52], [5.86, 5.85, 5.53], [4.6, 5.12, 7.57], [3.32, 7.32, 7.57], [5.88, 7.3, 7.6], [7.11, 5.11, 7.65], [5.79, 4.4, 9.76], [4.57, 6.6, 9.6], [2.05, 6.55, 9.6], [3.36, 4.39, 9.6], [5.11, 8.82, 11.89], [5.66, 6.25, 11.74], [3.33, 5.84, 11.68], [1.81, 7.65, 11.75], [0.79, 1.46, 11.83]], "top_of_the_easiest_route_A": [[2.48, 4.38, 21.23], [2.49, 1.46, 21.23], [-0.05, 2.93, 21.23], [1.62, 0.02, 22.7], [4.19, 1.46, 22.7], [1.63, 2.9, 22.7], [-0.05, 8.76, 21.23], [-0.04, 5.84, 21.23], [-2.58, 7.31, 21.23], [-0.9, 4.4, 22.7], [1.66, 5.84, 22.7], [-0.9, 7.28, 22.7], [5.01, 8.76, 21.23], [5.01, 5.84, 21.23], [2.48, 7.31, 21.23], [4.15, 4.4, 22.7], [6.72, 5.84, 22.7], [4.15, 7.28, 22.7], [0.8, 1.46, 24.98], [-0.38, 3.5, 25.01], [2.15, 3.8, 25.01], [3.15, 1.46, 25.01], [-1.73, 5.84, 24.98], [-2.91, 7.88, 25.01], [-0.38, 8.18, 25.01], [0.62, 5.84, 25.01], [3.32, 5.84, 24.98], [2.14, 7.88, 25.01], [4.68, 8.18, 25.01], [5.68, 5.84, 25.01], [1.6, 0.02, 14.02], [4.14, 1.45, 13.99], [1.59, 2.96, 13.93], [2.45, 4.39, 15.48], [2.45, 1.48, 15.46], [-0.08, 2.92, 15.43], [1.62, 0.01, 16.9], [4.14, 1.46, 16.9], [1.61, 2.92, 16.88], [5.0, 0.01, 18.35], [2.47, 1.47, 18.35], [-0.06, 2.92, 18.34], [1.63, 0.0, 19.8], [4.16, 1.46, 19.8], [1.63, 2.92, 19.8], [-0.93, 4.4, 14.0], [1.64, 5.87, 14.03], [-0.92, 7.29, 14.02], [-0.08, 8.77, 15.46], [-0.06, 5.84, 15.48], [-2.6, 7.29, 15.48], [-0.91, 4.38, 16.9], [1.62, 5.84, 16.91], [-0.91, 7.3, 16.9], [2.46, 4.38, 18.35], [-0.06, 5.84, 18.35], [-2.59, 7.3, 18.35], [-0.9, 4.38, 19.8], [1.63, 5.84, 19.8], [-0.9, 7.3, 19.8], [4.11, 4.37, 14.03], [6.65, 5.82, 13.91], [4.12, 7.3, 14.07], [4.99, 8.76, 15.49], [4.99, 5.84, 15.47], [2.46, 7.32, 15.51], [4.15, 4.38, 16.9], [6.67, 5.84, 16.88], [4.15, 7.3, 16.92], [7.52, 4.39, 18.35], [5.0, 5.84, 18.35], [2.47, 7.3, 18.36], [4.16, 4.38, 19.8], [6.69, 5.84, 19.8], [4.16, 7.3, 19.8], [2.1, 0.69, 1.38], [0.89, 2.9, 1.37], [3.39, 2.91, 1.37], [4.64, 0.76, 1.39], [3.44, -0.02, 3.46], [2.18, 2.17, 3.45], [-0.36, 2.18, 3.45], [0.9, -0.02, 3.45], [0.97, 1.44, 5.51], [-0.3, 3.62, 5.53], [2.23, 3.63, 5.53], [3.5, 1.44, 5.53], [2.29, 0.69, 7.57], [1.02, 2.89, 7.57], [3.56, 2.9, 7.6], [4.8, 0.68, 7.65], [3.55, -0.03, 9.79], [2.31, 2.14, 9.58], [-0.18, 2.1, 9.62], [1.11, -0.08, 9.63], [3.36, 2.48, 11.73], [1.29, 1.33, 11.71], [-0.35, 3.15, 11.79], [-0.43, 5.07, 1.39], [-1.63, 7.28, 1.37], [0.86, 7.29, 1.37], [2.11, 5.14, 1.38], [0.91, 4.36, 3.45], [-0.35, 6.54, 3.46], [-2.88, 6.56, 3.46], [-1.63, 4.36, 3.47], [-1.57, 5.8, 5.55], [-2.82, 8.01, 5.53], [-0.3, 7.99, 5.52], [0.96, 5.8, 5.54], [-0.24, 5.06, 7.65], [-1.51, 7.26, 7.59], [1.02, 7.24, 7.61], [2.28, 5.06, 7.66], [1.09, 4.25, 9.79], [-0.23, 6.55, 9.69], [-2.75, 6.55, 9.66], [-1.43, 4.36, 9.76], [0.08, 8.02, 11.76], [0.54, 5.51, 11.79], [-1.72, 6.02, 11.77], [-2.29, 8.25, 11.79], [4.63, 5.07, 1.39], [3.42, 7.28, 1.38], [5.91, 7.29, 1.38], [7.17, 5.14, 1.38], [5.97, 4.36, 3.45], [4.7, 6.55, 3.47], [2.17, 6.55, 3.46], [3.43, 4.36, 3.46], [3.49, 5.81, 5.56], [2.22, 8.0, 5.53], [4.74, 8.0, 5.56], [6.02, 5.81, 5.53], [4.8, 5.09, 7.64], [3.52, 7.27, 7.65], [6.08, 7.28, 7.6], [7.35, 5.07, 7.56], [6.17, 4.37, 9.64], [4.88, 6.61, 9.65], [2.31, 6.43, 9.77], [3.65, 4.34, 9.81], [4.82, 8.36, 11.84], [4.42, 5.99, 11.88], [2.47, 7.52, 11.89], [2.59, 4.64, 11.85]]}, "notes_on_the_results": {"doubts": ["For Be in place of Cu, with one Cu vacancy, at the interface: in this narrow cell it can travel through its periodic image, by a closed row of displaced atoms or by leaving a part of itself behind, which is no lone defect's route. Such forms, and the hops whose proposed paths do so, were set aside. ", "For Be in place of Cu, with one Cu vacancy, at the interface: its highest hop along [-101] moves 5 atoms at once, by 6.8 Å in all, in a cell only 8.8 Å wide, so its barrier may depend on that width.", "For Be in place of Cu, with one Cu vacancy, at the interface: its highest hop along [1-21] moves 5 atoms at once, by 6.8 Å in all, in a cell only 8.8 Å wide, so its barrier may depend on that width.", "For Be as an interstitial, or on a site beside an interstitial Cu atom, at the interface: in this narrow cell its displaced atoms can form a row that closes on its own image, which is no lone defect. Such forms were set aside, with the hops whose proposed paths pass them. ", "For Be as an interstitial, or on a site beside an interstitial Cu atom, at the interface: its highest hop along [-101] moves 6 atoms at once, by 7.9 Å in all, in a cell only 8.8 Å wide, so its barrier may depend on that width.", "For Be as an interstitial, or on a site beside an interstitial Cu atom, at the interface: its highest hop along [1-21] moves 6 atoms at once, by 7.9 Å in all, in a cell only 8.8 Å wide, so its barrier may depend on that width."]}, "run_times": ["search for forms and paths on the learned potential PET-MAD, 37 runs (107 to 148 atoms): 2 to 859 s each on 8 vCPUs (AMD EPYC, Intel Xeon).", "search for forms and paths on the learned potential PET-MAD, 4 runs (146 to 148 atoms): 332 to 3,623 s each on 16 vCPUs (AMD EPYC).", "force constants on the learned potential PET-MAD, from which DFT's optimiser starts, 20 runs (146 to 148 atoms): 49 to 202 s each on 8 vCPUs (AMD EPYC, Intel Xeon).", "r²SCAN relaxations of forms, paths and saddles in the DFT code, 33 runs (146 to 148 atoms): 12 to 322 s each on one H100.", "r²SCAN single point, with a search for lower electronic states, in the DFT code, 21 runs (107 to 148 atoms): 36 to 76 s each on one H100.", "PBEsol stresses of the perfect crystal, for its lattice, in the DFT code (1 atoms): 4 s on 16 vCPUs (AMD EPYC).", "PBEsol single point, with a search for lower electronic states, in the DFT code, 17 runs (107 to 148 atoms): 24 to 54 s each on one H100.", "RPBE stresses of the perfect crystal, for its lattice, in the DFT code (1 atoms): 5 s on 16 vCPUs (AMD EPYC).", "RPBE single point, with a search for lower electronic states, in the DFT code, 17 runs (107 to 148 atoms): 24 to 45 s each on one H100.", "r²SCAN single point, with a search for lower electronic states, in the DFT code (147 atoms): 59 s on one H200.", "PBEsol single point, with a search for lower electronic states, in the DFT code (147 atoms): 34 s on one H200.", "RPBE single point, with a search for lower electronic states, in the DFT code (147 atoms): 35 s on one H200.", "r²SCAN relaxations of forms, paths and saddles in the DFT code, 9 runs (107 to 109 atoms): 207 to 1,197 s each on 8 vCPUs (AMD EPYC 9755)."]}